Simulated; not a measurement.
{"formula": "CeEu3O6", "space_group": "R-3", "property": "electric field gradients and quadrupole couplings", "method": {"name": "r²SCAN", "program": "dft", "known_error": "In our tests on 74 crystals, none a known magnet or with a U, 83 quadrupole couplings lay typically 10% from the measured ones, but small ones can be far off, and in four salts with nearly degenerate d orbitals Fe's Mössbauer splittings were mostly 1.6 to 3 times too large."}, "notes": ["The gradients are for atoms at rest. Vzz is the tensor's principal value of largest size. A coupling is the size of eQVzz/h, for the isotope's tabulated quadrupole moment Q (Stone, IAEA, INDC(NDS)-0833, 2021). A site's number counts its element's sites in the structure's order.", "Spin–orbit coupling is left out, which can move the gradients at and beside Ce and Eu. In our tests it moved some heavy elements' by next to nothing, and Bi's in Bi₂Se₃ by over half.", "The gradients are those of the magnetic state, whose order, uneven filling of the orbitals or slight distortion can give a site a gradient or an asymmetry that the structure's symmetry forbids. Where it makes a site's atoms differ, the largest is given. An NQR line leaves out the hyperfine field of that order, which would split it.", "The remaining notes are on the crystal's structure and ground state.", "r²SCAN leaves the 4f electron of trivalent Ce at the Fermi level, which can make an insulator a metal. A partly filled 4f shell has several states in r²SCAN, and a calculation can end in one that is up to 0.1 eV per atom above the lowest. r²SCAN can make the volume of a compound of divalent Eu 5% too small. It also binds trivalent Eu too weakly, by about 0.6 eV for each Eu atom beyond its usual error, in our test against measurement.", "r²SCAN can choose the wrong magnetic order in a metal."], "caution": "Some of these results are doubtful; see the notes after them.", "structure": {"cell": {"a": 9.924, "c": 11.652}, "sites": [["Ce", "3a", 0, 0, 0], ["Ce", "3b", 0, 0, 0.5], ["Eu", "18f", 0.0379, 0.2663, 0.2107], ["O", "18f", 0.0265, 0.1842, 0.875], ["O", "18f", 0.029, 0.213, 0.406]], "relaxed_in": "r²SCAN", "starting_structure": "a guess, made by putting other elements into another crystal's structure, and relaxing or resizing it with learned potentials"}, "values": {"sites": {"Ce1": {"Vzz_1e21_V_per_m2": null}, "Ce2": {"Vzz_1e21_V_per_m2": null}, "Eu": {"Vzz_1e21_V_per_m2": null}, "O1": {"Vzz_1e21_V_per_m2": -1.0, "asymmetry": 0.22, "Vzz_axis": "at 24° to its shortest bond (to Ce)", "isotope": "17O", "quadrupole_coupling_size_MHz": 0.62, "highest_NQR_line_MHz": 0.184}, "O2": {"Vzz_1e21_V_per_m2": 0.83, "asymmetry": 0.98, "isotope": "17O", "quadrupole_coupling_size_MHz": 0.513, "highest_NQR_line_MHz": 0.136}}}, "ground_state": {"method": "r²SCAN", "program": "dft", "energy_above_hull_meV_per_atom": 2, "magnetic_order": "ferromagnetic"}, "notes_on_the_results": {"notes": ["In 10²¹ V/m², Vzz comes out as −22.8 (asymmetry 0.00) at Ce1 and +23.5 (asymmetry 0.00) at Ce2. That isn't given as a value, since the f shell may be partly filled, and this calculation can't be relied on for which of its orbitals are filled.", "In 10²¹ V/m², Vzz comes out as −11.7 (asymmetry 0.71) at Eu. That isn't given as a value, since the f shell isn't half full, and this calculation can't be relied on for which of its orbitals are filled.", "By Löwdin's projections, O1's p orbital along the axis of Vzz holds 1.62 electrons, and the two across it 1.64 each on average; O2's p orbital along the axis of Vzz holds 1.63 electrons, and the two across it 1.63 each on average. These counts move charge from anions to cations, so they compare only between sites with like neighbours, and to about 0.03 electron. In our tests an imbalance of under 0.2 electron followed the gradient poorly.", "Where the asymmetry is near 1, Vzz's sign and axis say little.", "The remaining notes are on the crystal's structure and ground state.", "Its Eu has a moment of about 6 μB, which marks it as trivalent, or nearly so. The real trivalent ion has no moment in its ground state, since its orbital moment, which is left out here, cancels its spin. r²SCAN also puts its one empty majority-spin 4f level at or just above the Fermi level, which closes any real gap or makes it far too narrow.", "r²SCAN puts europium's filled 4f states too high, which often closes a gap, and then makes its magnetic order unreliable. In that functional the crystal's electrons nearly fill whole bands, so the real one may well be a semiconductor."]}, "run_times": {"this_property": ["r²SCAN single point with electric field gradients, 2 runs (20 atoms, spin-polarised): 4.6 min (648 k-points) and 6.0 min (250 k-points) on 16 vCPUs.", "r²SCAN single point (20 atoms, 250 k-points, spin-polarised): 2.2 min on 16 vCPUs (AMD EPYC).", "Together these used 3.4 vCPU-hours."]}}